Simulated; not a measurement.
{"formula": "Rb3Sr(PO4)2", "space_group": "C2/m", "property": "refractive index and optical absorption", "method": {"name": "r²SCAN by independent particles, moved to HSE06's gap, without excitons, local fields, phonons or spin–orbit coupling", "program": "dft", "known_error": "We have no test on magnets, and in our tests on 54 other crystals with direct gaps over 1.2 eV, it missed the refractive index measured below the gap by 3% on average."}, "notes": ["In a magnet one shift for all transitions is crude, and those within an ion's own shell, which colour many such crystals, are missing. Local fields, which are strong in a molecule or a molecular ion, would lower the index most along its bonds, and can halve the birefringence.", "The onsets share the error of HSE06's gap. We have no test on such magnets, and in our tests on 44 magnetic insulators of 3d metals HSE06 missed the measured gap by 0.7 eV on average.", "Coordinates of k are in the reciprocal axes of the conventional cell.", "The remaining notes are on the crystal's structure and ground state.", "r²SCAN can choose the wrong magnetic order, or give one to a crystal that really has none."], "caution": "Some of these results are doubtful; see the notes after them.", "structure": {"cell": {"a": 10.368, "b": 5.932, "c": 7.745, "beta": 96.09}, "sites": [["Rb", "2a", 0, 0, 0], ["Rb", "4i", 0.3273, 0, 0.2993], ["Sr", "2c", 0, 0, 0.5], ["P", "4i", 0.3485, 0, 0.7537], ["O", "4i", 0.1996, 0, 0.7127], ["O", "4i", 0.3743, 0, 0.9553], ["O", "8j", 0.093, 0.2875, 0.3212]], "relaxed_in": "r²SCAN", "starting_structure": "a calculated one from the Alexandria database"}, "values": {"refractive_index_at_long_wavelengths": 1.99, "electronic_permittivity": 4.21, "refractive_index_at_589_nm": 1.07, "refractive_index_at_589_nm_by_polarisation": {"at 38° from a": 0.0, "along b": 1.58, "at 32° from c": 1.63}, "birefringence_at_long_wavelengths": 1.084, "birefringence_at_589_nm": 1.627, "abbe_number": null, "onset_of_direct_absorption_at_1_per_μm_eV": 1.17, "onset_above_band_gap_eV": 0.01, "onset_of_direct_absorption_at_10_per_μm_eV": 1.24, "direct_absorption_at_589_nm_per_μm": 0, "efficiency_of_an_ideal_solar_cell_0.5_μm_thick_by_direct_absorption_percent": 21.6}, "ground_state": {"method": "r²SCAN", "program": "dft", "energy_above_hull_meV_per_atom": 44, "magnetic_order": "ferromagnetic", "kind_of_order_is_decided_in_this_method": false}, "notes_on_the_results": {"notes": ["Every transition is moved up by 0.57 eV, which makes the least direct gap 1.17 eV, as in HSE06. That is also its band gap, to within 0.02 eV.", "The transition across r²SCAN's least direct gap, at the zone-boundary point k = (1, 0, −0.5), is weak: its Kane energy 2|p|²/m is 0.44 eV, as a mean over polarisations. No transition at that point up to 3.0 eV higher has a mean Kane energy of 1 eV. But absorption is strong just above that gap, so the transition across the least direct gap doesn't describe the edge.", "Some polarisation reaches 1 per μm at 1.17 eV, and at 1.55 eV all of them do, a spread of 0.38 eV. The first polarisation lies at 41° from a and the last at 10° from c, 65° apart.", "Up to 8 eV, the mean ε₂, smoothed by 0.1 eV, has peaks of 10 at 1.3 eV, 1.0 at 3.0 eV and 0.24 at 5.7 eV.", "Light of 589 nm lies above the direct gap, so the index there is the real part of a complex one, which we haven't tested and which can change fast with the wavelength. The mean index rises by 0.4837 from 656 to 486 nm, for an Abbe number of 0.1, which doesn't count, since the crystal absorbs at or near those wavelengths.", "The mean indices, the absorption, its onsets and the efficiency are from n and k averaged over the three principal polarisations, whose permittivities are the eigenvalues of the complex tensor. The electronic permittivity is the mean of those eigenvalues in the static limit, and so needn't be the mean index squared. At 589 nm the three polarisations have indices of 0.00, 1.58 and 1.63, and coefficients 4πk/λ of 9.2, under 0.01 and under 0.01 per μm. The onsets that are given for single polarisations are for linear ones, which needn't be these. Where the polarisations differ much, a real film or powder can be far from their mean, depending on its grains' size and orientation. For the first polarisation, ε₁ is negative, with next to no ε₂, so no transition absorbs that light and it is reflected. The index, which is the real part of a complex one, is then nearly zero. The coefficient only says how fast the light dies away inside the crystal, and counts as zero in the mean. Strong transitions at lower photon energies push at least one polarisation's ε₁ near or below zero there. Local fields and those transitions' lifetimes would move and weaken that resonance, so the values at this wavelength are only rough.", "Sunlight (AM1.5G) offers 41.8 mA/cm² above the band gap of 1.16 eV, of which a film 500 nm thick on a mirror, with no reflection at its front, absorbs 27.3. With only the radiative loss of a perfect absorber with that gap, a film's efficiency would be 21.6%.", "At photon energies where a polarisation has a negative ε₁ and an ε₂ under 0.05, it reflects light and hardly absorbs it, so its k counts as zero in the absorption, the onsets and the efficiency. That holds for a uniform film, and for these smeared lines, which have no far tails. Lines with tails could absorb much of that light, and so could a film of very fine grains, unless all three ε₁ are negative. Counting that k would raise the efficiency from 21.6 to 26.5%. Part of the solar current comes from photon energies at which a polarisation has a negative ε₁, and a flat face would reflect over 90% of its light. Leaving those k out would lower the efficiency from 21.6 to 18.0%.", "The remaining notes are on the crystal's structure and ground state.", "The crystal's relaxation began in space group P-3m1 with 14 atoms in the primitive cell, and didn't keep that symmetry.", "The magnetic order is undecided, since the lowest states are too close to rank with confidence.", "The gap depends on the order: in r²SCAN and on the same k-points, another state, with opposed spins and no net moment, has a gap that is 0.12 eV wider.", "Where a spin is spread over several atoms, as here, the gap in r²SCAN was typically about half of HSE06's in our tests."]}, "run_times": {"this_property": ["HSE06 single point with band energies (14 atoms, 36 k-points, bands at 4 k-points, spin-polarised): 43 s on 16 vCPUs (Intel Xeon).", "r²SCAN single point with independent-particle optics (14 atoms, 180 k-points, 90-point k-mesh for the optics, 102 bands, k·p interpolation between the k-points, spin-polarised): 53 s on 16 vCPUs (Intel Xeon).", "r²SCAN single point with independent-particle optics (14 atoms, 180 k-points, 1 k-point for the optics, 25 empty bands, spin-polarised): 44 s on 16 vCPUs (Intel Xeon).", "Together these used 37 vCPU-minutes."]}}